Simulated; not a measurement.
{"formula": "Am6HfO12", "space_group": "R-3", "property": "magnetic ground state among collinear orders", "method": {"name": "r²SCAN", "program": "dft", "known_error": "On compounds of Ce, Yb and the actinides in our tests, it told rightly whether a magnet has a net moment or is an antiferromagnet in 29 of 41, and gave moments to 30 of 43 that have no magnetic order."}, "notes": ["The moments are spins alone, and a site's is that within a sphere whose radius is about 0.4 of its atom's shortest bond.", "A label such as O1 counts that element's sites, in the structure's order.", "The values with spin–orbit coupling rest on a further run, with no atom moved and the spins started along c. All the others leave it out.", "The polarisation is averaged over about 0.1 eV.", "Nearly all the compounds of Am from which the hull is built are copies of like elements' compounds, so a missing competing phase is likelier than usual.", "A partly filled 5f shell has several states in r²SCAN, and a calculation can end in one that is up to 0.1 eV per atom above the lowest, with another gap and another ranking of the magnetic orders. In our tests against measurement, r²SCAN bound trivalent americium too weakly, by about 0.8 eV for each Am atom, and tetravalent by 0.4. So it can make americium divalent where it really isn't.", "The moments on americium are the spins alone, without the orbital moment, which opposes the spin and is usually as large or larger. The real moments on americium, and their order, may be quite different, or they may vanish.", "The fillings of the 5f orbitals in these states weren't compared, so some of the difference between them may not be a coupling of the spins.", "r²SCAN can give a metal moments that are too large, or that the real one lacks, and can choose the wrong order."], "caution": "Some of these results are doubtful; see the notes after them.", "values": {"magnetic_order": "ferromagnetic", "kind_of_order_is_decided_in_this_method": true, "net_moment_μB_per_formula_unit": 34.0, "magnetisation_T": 1.43, "site_moments_μB": {"Am": 5.12, "O1": -0.12, "O2": -0.04}, "spin_polarisation_at_fermi_level_percent": 100, "whole_band_gap_of_the_insulating_spin_eV": 4.34, "with_spin_orbit": {"sizes_of_spin_moments_μB": {"Am": 4.92}, "net_spin_moment_μB_per_formula_unit": 33.02}, "without_it_on_the_same_k_points": {"sizes_of_spin_moments_μB": {"Am": 5.12}, "net_spin_moment_μB_per_formula_unit": 34.0}, "list_of_orders": [{"order": "parallel spins", "energy_meV_per_magnetic_atom": 0}, {"order": "spins opposed in none of the Am–Am pairs at 3.65 Å and half at 3.70 Å", "energy_meV_per_magnetic_atom": 16.3}, {"order": "spins opposed in none of the Am–Am pairs at 3.65 Å and 1/3 at 3.70 Å", "energy_meV_per_magnetic_atom": 32}, {"order": "spins opposed in none of the Am–Am pairs at 3.65 Å and all at 3.70 Å", "energy_meV_per_magnetic_atom": 40}, {"order": "spins opposed in all of the Am–Am pairs at 3.65 Å and all at 3.70 Å", "energy_meV_per_magnetic_atom": 63}]}, "structure": {"cell": {"a": 10.019, "c": 9.548}, "sites": [["Am", "18f", 0.0491, 0.2574, 0.6557], ["Hf", "3a", 0, 0, 0], ["O", "18f", 0.0336, 0.2247, 0.4012], ["O", "18f", 0.0403, 0.1992, 0.8916]], "relaxed_in": "r²SCAN", "starting_structure": "a guess, made by putting other elements into another crystal's structure, with its cell estimated from like compounds, by learned potentials and a fit to DFT's volumes"}, "ground_state": {"method": "r²SCAN", "program": "dft", "energy_above_hull_meV_per_atom": 0}, "notes_on_the_results": {"notes": ["By their coarse meshes of k-points, the list's energies can be several meV off.", "This is the lowest state found from ten collinear starts. The list's distances and energies, per Am, are from rougher runs with fewer k-points, on the structure relaxed from parallel spins. With the two compared states relaxed and with the full k-points, the best other state of short period (spins opposed in none of the pairs at 3.65 Å and 1/3 at 3.70 Å) lies 30 meV per Am higher. An order that turns over less often, as with two layers up and two down, or unevenly, as with one spin in four, lies closer to parallel spins, at +14.6 meV per Am with the full k-points, but isn't counted as the best other state. The list leaves out further states, from +40 up.", "It is a half-metal, with its gap in the minority spin. r²SCAN puts the filled 5f levels of americium too high and the empty ones too low, which can close a gap, and then makes its magnetic order and spin polarisation unreliable. Such salts are usually insulators, so the real crystal may well have a gap."]}}